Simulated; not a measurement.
{"formula": "GeS", "space_group": "P2_1/m", "property": "point defect", "of": {"defect": "F on S's site"}, "method": {"name": "r²SCAN+rVV10 supercell at one k-point, searched from several starting structures in PBEsol, corrected for its size, and set against HSE06's band edges", "program": "VASP 6.6.1, with our DFT code for the band edges and the permittivity, and pydefect 0.10.1 for the correction"}, "notes": ["Charges from +1 to −3 were calculated, in a supercell of 48 atoms whose images lie 10.6 Å apart. There, at one mean-value k-point, away from Γ, VASP relaxed 19 defect structures with PBEsol, and then, with r²SCAN+rVV10, the best at each charge that the defect held. A relaxation stops, often at its first step in the second functional, once it is predicted to gain under 4 meV more in the first or 8 meV in the second, and that gain is counted. One that runs out of steps may have up to 50 meV left. The size correction (after Kumagai and Oba) uses a static permittivity of 10 to 40 by axis.", "F₂ is taken as no richer than at 1000 K and 1 bar, and all else is at 0 K.", "Only the nearest neighbours are listed, so longer bonds may be left out."], "caution": "Some of these results are doubtful; see the notes after them.", "values": {"host_band_gap_eV": 0.47, "stable_charges": [1, -1], "transition_levels": [{"charges": "+1/-1", "above_valence_band_eV": 0.32, "below_conduction_band_eV": 0.14}], "formation_energy_with_fermi_level_at_valence_band_top_eV": {"+1": 0.84, "0": 1.28, "-1": 1.49, "-2": 2.19, "-3": 3.01}, "formation_energy_with_fermi_level_in_mid_gap_eV": 1.07, "growth_for_these_energies": {"favours_the_defect": "most", "chemical_potentials_from_elements_at_0_K_eV": {"F": -3.33, "S": -0.6}, "in_equilibrium_with": ["the phases into which the crystal would decompose, in its place", "elemental Ge", "solid GeS₂ from the Materials Project", "solid Ge₃F₈ from the Materials Project"]}, "capture_of_a_carrier": {"charge_before": 0, "captures": "electron", "zero_phonon_line_eV": 0.26, "relaxation_energy_eV": 0.62, "mean_phonon_energy_meV": null, "huang_rhys_factor": null, "classical_barrier_to_nonradiative_capture_eV": null, "emission_peak_if_radiative_eV": null, "emission_width_at_300_K_eV": null}}, "structure": {"cell": {"a": 4.495, "b": 3.636, "c": 5.639, "beta": 110.66}, "sites": [["Ge", "2e", 0.2421, 0.25, 0.389], ["S", "2e", 0.1326, 0.25, 0.7771]], "relaxed_in": "r²SCAN+rVV10", "starting_structure": "a calculated one from the Alexandria database"}, "ground_state": {"method": "r²SCAN+rVV10", "program": "our DFT code", "energy_above_hull_meV_per_atom": 50, "magnetic_order": "none"}, "notes_on_the_results": {"notes": ["The perfect crystal gains by a distortion that a defect or a carrier set off in another calculation, so it is probably unstable at 0 K, and these numbers are for the undistorted form.", "Aligned by the mean electrostatic potential, HSE06's valence-band top lies 0.11 eV below r²SCAN+rVV10's, and its conduction-band bottom 0.18 eV above r²SCAN+rVV10's, whose gap is 0.18 eV with the supercell's settings. Unless it is said below, a deep level stays put while those edges move, so its depth changes by that edge's shift.", "The level (+1/−1) takes more than one electron at once (negative U), and there the charge 0 lies 0.12 eV higher.", "At a charge of +1, it has 3 Ge at 1.95 to 2.58 Å, where S had 3 Ge at 2.42 Å, and lies 0.6 Å off the site. At a charge of −1, it has 1 Ge at 1.80 Å, where S had 3 Ge at 2.42 Å (of which 3 Ge are now 2.90 to 3.05 Å away), and lies 1.0 Å off the site.", "At a charge of −3 it or the atoms near it can rearrange, but the best such structure that was found misses being stable by 0.59 eV where it comes nearest: it has 2 Ge at 2.01 Å, where S had 3 Ge at 2.42 Å (of which 2 Ge are now 3.24 to 3.32 Å away), and lies 1.2 Å off the site, and one Ge atom has moved 1.4 Å towards the defect's site.", "These energies put the crystal 50 meV per atom above its competing phases of other formulas, so it is taken as level with them, which narrows the chemical potentials' range or fixes them.", "At a charge of 0 the defect can capture an electron from the conduction-band bottom, which frees 0.26 eV. The atoms then rearrange, by 11.9 amu^½ Å in mass-weighted distance, and give 0.62 eV to phonons, which is more than that, so it gives off no light. Of that relaxation, 0.07 eV is the correction for the cell's size, mostly for the ions' polarisation beyond it. The motion and its forces are only those within the cell. An atom moves by 1.5 Å or more, so that distance is too long if a like site lies nearer. By the forces that set off that motion, the phonons' mean energy is 13 meV, and so the Huang–Rhys factor is 46. The two states' parabolas cross 0.05 eV up, which is the classical barrier to capture without light. Any error in HSE06's gap passes into these energies. This capture is at the level (0/−1), 0.21 eV above the valence-band top and 0.26 eV below the conduction-band bottom. That isn't among the levels above, since the state at a charge of 0 misses being stable by 0.12 eV where it comes nearest. In that state, with one unpaired electron and 55% of the atoms' spin on two Ge, it has 2 Ge at 1.93 to 2.28 Å, where S had 3 Ge at 2.42 Å (of which 1 Ge is now 2.85 Å away), and lies 0.7 Å off the site. One pair of parabolas doesn't describe so long a move, so the phonons' energy, the Huang–Rhys factor and the barrier can't be trusted. In our tests in GaN, this method's emission peaks were 0.15 to 0.9 eV too low.", "The remaining notes are on the crystal's structure and ground state.", "Another structure of this formula, a measured one (COD 2107064) in space group Pnma, whose strongest bonds, judged by their lengths, form layers, lies 30 meV per atom below the crystal.", "In r²SCAN+rVV10, a gap as narrow as this crystal's is often half the real one, or less."], "on_the_method": {"known_error": "Twenty donors' levels were 0.15 eV from measured ones on average, but the seven deeper than 0.1 eV were 0.4 off and the worst 1.4; formation energies were 0.5 eV off for Schottky and Frenkel pairs, nearly all in halides, and a like calculation of neutral oxygen vacancies was 0.8 eV off."}}, "run_times": {"this_property": ["Our DFT code, r²SCAN single point, 2 runs (4 atoms): 4 s (96 k-points) and 8 s (420 k-points) on 4 vCPUs (AMD EPYC).", "Our DFT code, r²SCAN single point with band energies, 4 runs (4 atoms, 270 k-points): from 5 s (bands at 20 k-points) to 10 s (bands at 390 k-points) on 4 vCPUs (AMD EPYC), summing to 29 s.", "Our DFT code, HSE06 single point with band energies, 3 runs (4 atoms, 180 k-points): from 54 s (bands at 5 k-points) to 69 s (bands at 10 k-points) on 16 vCPUs (AMD EPYC), summing to 3.0 min.", "Our DFT code, r²SCAN single point with band energies (4 atoms, 200 k-points, bands at 4 k-points): 6 s on 4 vCPUs (AMD EPYC).", "Our DFT code, r²SCAN DFPT Γ-point phonons, permittivity and Born charges with their ground state (4 atoms, 420 k-points, further k-points of its own for the field's response): 32 s on 16 vCPUs (AMD EPYC).", "pydefect, finite-size charge corrections, 22 runs: 2 to 3 s each on 4 vCPUs, summing to 46 s.", "Its runs, timed or not, include those on the perfect crystal, and any on an element, but not those behind its hull of competing phases."]}}